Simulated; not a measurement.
{"formula": "Sr3B2N4", "space_group": "Pm-3m", "property": "Seebeck coefficient against doping and temperature", "of": {"carriers": "electrons"}, "method": {"name": "Boltzmann equation at a constant relaxation time, on r²SCAN's bands with spin–orbit coupling", "program": "The DFT code and BoltzTraP2 26.3.1", "known_error": "In our only tests with gaps over 1 eV in r²SCAN, on three oxides and TiCoSb, whose gaps reach 2.2 eV, it fell short of all 14 measured coefficients, typically by a third."}, "notes": ["BoltzTraP2 interpolated the bands from 31 k-points that symmetry leaves distinct, and misses further points near the edges by about 1 meV.", "Each mass is that of one parabolic band with as many electrons and the same conductivity or Seebeck coefficient.", "While one sign of carrier conducts, the coefficient depends on how the relaxation time changes with energy, and not on its length. The second set of values has scattering in proportion to the density of states, which in doped crystals missed measurements by more, nearly always falling short, and sometimes had the wrong sign.", "The highest power factor is sought among the dopings of 10¹⁷ to 10²¹ per cm³ that give the coefficient the carriers' own sign, and leave the Fermi level within 0.5 eV of the gap.", "Doping only moves the Fermi level in the static crystal's bands, which is crude at 10²¹ per cm³. Phonon drag and polarons are left out, and whether the crystal can be so doped or so heated isn't calculated.", "The remaining notes are on the crystal's structure and ground state.", "The gap in r²SCAN is typically 20 to 30% too narrow, by our tests."], "caution": "Some of these results are doubtful; see the notes after them.", "structure": {"cell": {"a": 7.635}, "sites": [["Sr", "1a", 0, 0, 0], ["Sr", "8g", 0.263, 0.263, 0.263], ["B", "3c", 0, 0.5, 0.5], ["B", "3d", 0.5, 0, 0], ["N", "6e", 0.325, 0, 0], ["N", "6f", 0.1753, 0.5, 0.5]], "relaxed_in": "r²SCAN", "starting_structure": "a calculated one from the Materials Project"}, "values": {"net_doping_per_cm3": [1e+18, 1e+19, 1e+20, 1e+21], "seebeck_coefficient_microvolt_per_K": {"300 K": [-374, -187, -55, null], "600 K": [-465, -270, -104, null], "900 K": [-518, -322, -144, null]}, "seebeck_coefficient_with_scattering_by_density_of_states_microvolt_per_K": {"300 K": [-324, -145, -33, null], "600 K": [-414, -222, -67, null], "900 K": [-466, -271, -99, null]}, "conductivity_over_relaxation_time_1e18_per_ohm_m_s": {"300 K": [0.07, 0.69, 6.5, null], "600 K": [0.067, 0.67, 6.3, null], "900 K": [0.065, 0.64, 6.1, null]}, "fermi_level_above_the_conduction_band_bottom_eV": {"300 K": [-0.05, 0.03, 0.19, null], "600 K": [-0.15, -0.02, 0.17, null], "900 K": [-0.27, -0.09, 0.15, null]}, "conductivity_mass_in_electron_masses": {"300 K": [0.4, 0.41, 0.44, null], "600 K": [0.42, 0.42, 0.45, null], "900 K": [0.44, 0.44, 0.46, null]}, "seebeck_mass_in_electron_masses": {"300 K": [0.39, 0.4, 0.4, null], "600 K": [0.4, 0.4, 0.41, null], "900 K": [0.4, 0.41, 0.41, null]}, "highest_power_factor_over_relaxation_time_1e10_W_per_m_K2_s": {"300 K": 2.6, "600 K": 7.1, "900 K": 13}, "doping_at_that_power_factor_per_cm3": {"300 K": 2e+19, "600 K": 6e+19, "900 K": 1e+20}, "seebeck_coefficient_at_that_power_factor_microvolt_per_K": {"300 K": -133, "600 K": -137, "900 K": -136}, "gap_of_these_bands_eV": 2.41}, "ground_state": {"method": "r²SCAN", "program": "dft", "energy_above_hull_meV_per_atom": 7, "magnetic_order": "none"}, "notes_on_the_results": {"notes": ["The bands have a gap of 2.41 eV, against a gap of 2.42 eV without spin–orbit coupling.", "Within 0.3 eV of their bottom, the conduction bands have minima at Γ (one valley).", "A null Seebeck coefficient at one doping is where the Fermi level would lie over 0.5 eV beyond the gap, which wasn't calculated.", "The remaining notes are on the crystal's structure and ground state.", "The crystal lies 7 meV per atom above another structure of this formula, one from OQMD in space group P2_12_12_1."]}, "run_times": {"this_property": ["r²SCAN+SOC single point with band energies, 3 runs (27 atoms, 3×3×3 k-mesh): from 16 s (bands at 10 k-points) to 35 s (bands at 33 k-points) on 16 vCPUs, summing to 67 s.", "BoltzTraP2, band interpolation and Boltzmann transport (27 atoms, 15 bands, 31 irreducible k-points): 3 s on 4 vCPUs (Intel Xeon).", "BoltzTraP2, band interpolation and search for valleys (27 atoms, 15 bands, 31 irreducible k-points): 2 s on 4 vCPUs (Intel Xeon).", "Together these used 18 vCPU-minutes."]}}